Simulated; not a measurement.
{"formula": "Cs2UBr5F", "space_group": "Cm", "property": "Bader charges", "method": {"name": "r²SCAN+U (U = 1 eV on uranium), with Bader's analysis of the density", "program": "our DFT code", "known_error": "In our tests on over 100 crystals, our DFT code's and VASP's mean charges of an element differed by 0.01 e in the median, and by about 0.3 e at most, in perchlorates, where our DFT code's match a calculation with all the electrons."}, "notes": ["Sites are numbered by element in the order of the structure's list, and are given only where an element's atoms differ by 0.05 e or more.", "A Bader charge is not an oxidation state: in a salt it's usually smaller, and in an alloy it also counts how the atoms share the space.", "Our own script averages the atoms' charges, and gives any maximum of the density on a bond between two like atoms of a non-metal or metalloid to those atoms.", "The values leave out spin–orbit coupling.", "The remaining notes are on the crystal's structure and ground state.", "The ground state's moments on uranium are the spins alone, without the orbital moments that spin–orbit coupling brings. The real moments on uranium, and their order, may be quite different, or they may vanish.", "An order of f orbitals can distort a crystal far more here than it really does.", "In our tests on UO₂, CeO₂ and CeF₃, the gap in r²SCAN+U was about 1 to 3 eV too narrow (against the measured gaps in Chen and Kaltsoyannis, J. Phys. Chem. C 126, 11426, 2022; Lukens et al., Chemical Science, 2023; and Itoh et al., Journal of Luminescence, 2009).", "With spin–orbit coupling a gap in r²SCAN+U is usually too narrow, so it needn't be nearer the real one than the gap without.", "r²SCAN+U can choose the wrong magnetic order, or give one to a crystal that really has none."], "caution": "The crystal's structure or ground state is in some doubt; see the notes after the results.", "values": {"mean_charges_e": {"Cs": 0.88, "U": 2.36, "Br": -0.68, "F": -0.71}, "charges_of_unlike_sites_e": {"Br1": -0.63, "Br2": -0.7, "Br3": -0.69}, "mean_basin_volumes_Å3": {"Cs": 41.0, "U": 19.6, "Br": 42.3, "F": 19.2}}, "structure": {"cell": {"a": 13.295, "b": 8.073, "c": 8.14, "beta": 127.62}, "sites": [["Cs", "2a", 0, 0, 0], ["Cs", "2a", 0.4982, 0, 0.4508], ["U", "2a", 0.2472, 0, 0.7035], ["Br", "2a", 0.5078, 0, 0.0054], ["Br", "4b", 0.2254, 0.2427, 0.9304], ["Br", "4b", 0.2733, 0.2494, 0.4886], ["F", "2a", 0.0558, 0, 0.4565]], "relaxed_in": "r²SCAN+U (U = 1 eV on uranium)", "starting_structure": "a calculated one from the Alexandria database"}, "ground_state": {"method": "r²SCAN+U", "program": "our DFT code", "energy_above_hull_meV_per_atom": 23, "magnetic_order": "ferromagnetic", "kind_of_order_is_decided_in_this_method": false}, "notes_on_the_results": {"notes": ["The basins leave out 4% of the cell, where the density is under 0.001 electrons per bohr³.", "The remaining notes are on the crystal's structure and ground state.", "The crystal's relaxation moved far from the starting structure.", "The crystal's relaxation began in space group I4mm with 9 atoms in the primitive cell, and didn't keep that symmetry.", "The magnetic order is undecided, since the lowest states are too close to rank with confidence. The spins lie 7.8 Å or more apart and hardly couple, so they would be paramagnetic at all but the lowest temperatures.", "The gap depends on the order: in r²SCAN+U and on the same k-points, another state, with opposed spins and no net moment, has a gap that is 0.06 eV wider."]}, "run_times": {"this_property": ["Our DFT code, r²SCAN+U single point with Bader charges (9 atoms, 128 k-points, spin-polarised): 62 s on 16 vCPUs (Intel Xeon)."]}}